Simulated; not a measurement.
{"series": "A metal's adatom takes a ligand from the terrace and desorbs (the metal and its face: W on W(110); the element that it takes: F; the atoms of that element that it already has: 2; the atoms of that element on the cell's terrace: 1)", "what_changes": "its other ligands, which are O atoms", "about": "These values are gathered from the members' own records, and the series may have further members that aren't given here. A pair of members is compared in the methods that have both. The methods disagree on it if two put it in opposite orders, each by more than any stated margin, and it's otherwise too close to tell if one is within that margin. Signs are counted likewise. A percentage is null where the mean size is within the margin. Agreement between methods doesn't show that they're right.", "quantities": [{"quantity": "the barrier to the ligand's uptake, from the lowest earlier minimum, in eV", "methods_and_checks": ["Plane-wave PAW DFT on slabs in the DFT code, with no zero-point terms. A learned potential proposed the structures, r²SCAN+rVV10 converged them, and any other method is a single point on those. This sort of step hasn't been checked against measurements. In a related check of 14 measured bonds of H, O, Cl and I atoms to metals, r²SCAN+rVV10 overbound by a mean 12% (28% in the four with a halogen), where RPBE erred by 5%. RPBE has no dispersion term, so can put a state that dispersion binds, as it does a large adsorbed molecule, far too high. The methods' agreement is therefore also counted without it. Each member's path starts from just one arrangement. So a difference of several tenths of an eV, or as much as a barrier itself, may only reflect the side from which the ligand comes, or a missed path."], "members": [{"member": "0", "note": "Its own record lists a doubt. The barrier counts from before a move of 2.4 Å to the path's start, whose own saddle wasn't located. ", "r²SCAN+rVV10": 0.79, "rev-vdW-DF2": 0.72, "RPBE": 0.46}, {"member": "1", "note": "Its own record lists a doubt.", "r²SCAN+rVV10": 0.7, "rev-vdW-DF2": 0.65, "RPBE": 0.53}], "agreement": {"margin": 0.03, "all methods but RPBE": {"on_each_member's_sign": {"agree": 2, "disagree": 0}, "on_each_pair's_order": {"agree": 1, "disagree": 0}}, "all methods": {"on_each_member's_sign": {"agree": 2, "disagree": 0}, "on_each_pair's_order": {"agree": 0, "disagree": 1}}, "rev-vdW-DF2 against r²SCAN+rVV10": {"on_each_member's_sign": {"agree": 2, "disagree": 0}, "on_each_pair's_order": {"agree": 1, "disagree": 0}, "mean_difference": -0.06, "mean_absolute_difference_as_percent_of_the_mean_size": 8.1, "mean_absolute_difference_in_changes_between_members_as_percent_of_their_mean_size": 22.2}, "RPBE against r²SCAN+rVV10": {"on_each_member's_sign": {"agree": 2, "disagree": 0}, "on_each_pair's_order": {"agree": 0, "disagree": 1}, "mean_difference": -0.25, "mean_absolute_difference_as_percent_of_the_mean_size": 33.6, "mean_absolute_difference_in_changes_between_members_as_percent_of_their_mean_size": 177.8}}}, {"quantity": "the reaction energy of the ligand's uptake, to the lowest adsorbed product found, in eV", "methods_and_checks": ["Plane-wave PAW DFT on slabs in the DFT code, with no zero-point terms. A learned potential proposed the structures, r²SCAN+rVV10 converged them, and any other method is a single point on those. This sort of step hasn't been checked against measurements. In a related check of 14 measured bonds of H, O, Cl and I atoms to metals, r²SCAN+rVV10 overbound by a mean 12% (28% in the four with a halogen), where RPBE erred by 5%. RPBE has no dispersion term, so can put a state that dispersion binds, as it does a large adsorbed molecule, far too high. The methods' agreement is therefore also counted without it."], "members": [{"member": "0", "note": "Its own record lists a doubt.", "r²SCAN+rVV10": 0.06, "rev-vdW-DF2": 0.05, "RPBE": -0.14}, {"member": "1", "note": "Its own record lists a doubt.", "r²SCAN+rVV10": -0.11, "rev-vdW-DF2": -0.12, "RPBE": -0.14}], "agreement": {"margin": 0.03, "all methods but RPBE": {"on_each_member's_sign": {"agree": 2, "disagree": 0}, "on_each_pair's_order": {"agree": 1, "disagree": 0}}, "all methods": {"on_each_member's_sign": {"agree": 1, "disagree": 1}, "on_each_pair's_order": {"agree": 0, "disagree": 0, "too_close_to_tell": 1}}, "rev-vdW-DF2 against r²SCAN+rVV10": {"on_each_member's_sign": {"agree": 2, "disagree": 0}, "on_each_pair's_order": {"agree": 1, "disagree": 0}, "mean_difference": -0.01, "mean_absolute_difference_as_percent_of_the_mean_size": 11.8, "mean_absolute_difference_in_changes_between_members_as_percent_of_their_mean_size": 0.0}, "RPBE against r²SCAN+rVV10": {"on_each_member's_sign": {"agree": 1, "disagree": 1}, "on_each_pair's_order": {"agree": 0, "disagree": 0, "too_close_to_tell": 1}, "mean_difference": -0.115, "mean_absolute_difference_as_percent_of_the_mean_size": 135.3, "mean_absolute_difference_in_changes_between_members_as_percent_of_their_mean_size": 100.0}}}, {"quantity": "the desorption energy of the lowest adsorbed product found, in eV", "methods_and_checks": ["Plane-wave PAW DFT on slabs in the DFT code, with no zero-point terms. A learned potential proposed the structures, r²SCAN+rVV10 converged them, and any other method is a single point on those. This sort of step hasn't been checked against measurements. In a related check of 14 measured bonds of H, O, Cl and I atoms to metals, r²SCAN+rVV10 overbound by a mean 12% (28% in the four with a halogen), where RPBE erred by 5%. RPBE has no dispersion term, so can put a state that dispersion binds, as it does a large adsorbed molecule, far too high. The methods' agreement is therefore also counted without it."], "members": [{"member": "0", "note": "Its own record lists a doubt.", "r²SCAN+rVV10": 5.59, "rev-vdW-DF2": 5.41, "RPBE": 4.17}, {"member": "1", "note": "Its own record lists a doubt.", "r²SCAN+rVV10": 5.01, "rev-vdW-DF2": 4.55, "RPBE": 3.22}], "agreement": {"margin": 0.03, "all methods but RPBE": {"on_each_member's_sign": {"agree": 2, "disagree": 0}, "on_each_pair's_order": {"agree": 1, "disagree": 0}}, "all methods": {"on_each_member's_sign": {"agree": 2, "disagree": 0}, "on_each_pair's_order": {"agree": 1, "disagree": 0}}, "rev-vdW-DF2 against r²SCAN+rVV10": {"on_each_member's_sign": {"agree": 2, "disagree": 0}, "on_each_pair's_order": {"agree": 1, "disagree": 0}, "mean_difference": -0.32, "mean_absolute_difference_as_percent_of_the_mean_size": 6.0, "mean_absolute_difference_in_changes_between_members_as_percent_of_their_mean_size": 48.3}, "RPBE against r²SCAN+rVV10": {"on_each_member's_sign": {"agree": 2, "disagree": 0}, "on_each_pair's_order": {"agree": 1, "disagree": 0}, "mean_difference": -1.6, "mean_absolute_difference_as_percent_of_the_mean_size": 30.3, "mean_absolute_difference_in_changes_between_members_as_percent_of_their_mean_size": 63.8}}}, {"quantity": "the reaction energy, to the product in the gas, in eV", "methods_and_checks": ["Plane-wave PAW DFT on slabs in the DFT code, with no zero-point terms. A learned potential proposed the structures, r²SCAN+rVV10 converged them, and any other method is a single point on those. This sort of step hasn't been checked against measurements. In a related check of 14 measured bonds of H, O, Cl and I atoms to metals, r²SCAN+rVV10 overbound by a mean 12% (28% in the four with a halogen), where RPBE erred by 5%. RPBE has no dispersion term, so can put a state that dispersion binds, as it does a large adsorbed molecule, far too high. The methods' agreement is therefore also counted without it."], "members": [{"member": "0", "note": "Its own record lists a doubt.", "r²SCAN+rVV10": 5.65, "rev-vdW-DF2": 5.46, "RPBE": 4.03}, {"member": "1", "note": "Its own record lists a doubt.", "r²SCAN+rVV10": 4.9, "rev-vdW-DF2": 4.43, "RPBE": 3.08}], "agreement": {"margin": 0.03, "all methods but RPBE": {"on_each_member's_sign": {"agree": 2, "disagree": 0}, "on_each_pair's_order": {"agree": 1, "disagree": 0}}, "all methods": {"on_each_member's_sign": {"agree": 2, "disagree": 0}, "on_each_pair's_order": {"agree": 1, "disagree": 0}}, "rev-vdW-DF2 against r²SCAN+rVV10": {"on_each_member's_sign": {"agree": 2, "disagree": 0}, "on_each_pair's_order": {"agree": 1, "disagree": 0}, "mean_difference": -0.33, "mean_absolute_difference_as_percent_of_the_mean_size": 6.3, "mean_absolute_difference_in_changes_between_members_as_percent_of_their_mean_size": 37.3}, "RPBE against r²SCAN+rVV10": {"on_each_member's_sign": {"agree": 2, "disagree": 0}, "on_each_pair's_order": {"agree": 1, "disagree": 0}, "mean_difference": -1.72, "mean_absolute_difference_as_percent_of_the_mean_size": 32.6, "mean_absolute_difference_in_changes_between_members_as_percent_of_their_mean_size": 26.7}}}]}